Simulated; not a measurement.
{"formula": "ScVO4", "space_group": "I4_1/amd", "property": "refractive index and optical absorption", "method": {"name": "r²SCAN by independent particles, moved to HSE06's gap, without excitons, local fields, phonons or spin–orbit coupling", "program": "dft", "known_error": "In our tests on 54 crystals with direct gaps over 1.2 eV, it missed the refractive index measured below the gap by 3% on average, while Abbe numbers were about a quarter too high, and absorption near the edge was often only half the measured."}, "notes": ["The onsets share the error of HSE06's gap. In our tests on 35 oxides of early transition metals to which it gave over 4 eV, HSE06's gap was always wider than the measured one, mostly an edge of absorption, by 1.0 eV on average.", "The remaining notes are on the crystal's structure and ground state.", "In our tests on thirteen oxides of pentavalent V, the gap in r²SCAN was from 13% narrower than the measured one to 30% wider, and more often wider."], "values": {"refractive_index_at_long_wavelengths": 2.16, "electronic_permittivity": 4.65, "refractive_index_at_589_nm": 2.22, "refractive_index_at_589_nm_by_polarisation": {"across c": 2.16, "along c": 2.34}, "birefringence_at_long_wavelengths": 0.165, "birefringence_at_589_nm": 0.181, "abbe_number": 25, "onset_of_direct_absorption_at_1_per_μm_eV": 4.66, "onset_above_band_gap_eV": 0.5, "onset_of_direct_absorption_at_10_per_μm_eV": 5.03, "direct_absorption_at_589_nm_per_μm": 0, "efficiency_of_an_ideal_solar_cell_0.5_μm_thick_by_direct_absorption_percent": 0.0}, "structure": {"origin_choice": 2, "cell": {"a": 6.78, "c": 6.118}, "sites": [["Sc", "4a", 0, 0.75, 0.125], ["V", "4b", 0, 0.25, 0.375], ["O", "16h", 0, 0.0571, 0.197]], "relaxed_in": "r²SCAN", "starting_structure": "a measured one from the Crystallography Open Database"}, "ground_state": {"method": "r²SCAN", "program": "dft", "energy_above_hull_meV_per_atom": 0, "magnetic_order": "none"}, "notes_on_the_results": {"notes": ["Every transition is moved up by 1.15 eV, which makes the least direct gap 4.16 eV, as in HSE06. That is also its band gap.", "The transition across r²SCAN's least direct gap, at Γ, is forbidden or nearly so: its Kane energy 2|p|²/m is under 0.01 eV. The first transition at that point whose mean Kane energy is 1 eV or more lies 0.52 eV higher.", "Direct absorption that is under 1 per μm, but can still matter in a thick piece, begins at the least direct gap of 4.16 eV.", "The polarisations' onsets lie close together: their spread, from where one reaches 1 per μm to where all do, is 0.03 eV.", "Up to 11 eV, the mean ε₂, smoothed, has peaks of 6.8 at 5.5 eV, 5.7 at 6.2 eV and 9.1 at 8.3 eV."]}, "run_times": {"this_property": ["HSE06 single point (12 atoms, 32 k-points): 15 s on 16 vCPUs (AMD EPYC).", "r²SCAN single point with independent-particle optics, 2 runs (12 atoms, 5×5×5 k-mesh): 5 s (1 k-point for the optics, 39 empty bands) and 42 s (53 empty bands) on 4 vCPUs (AMD EPYC).", "Together these used 7.1 vCPU-minutes."]}}